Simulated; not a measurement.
{"formula": "ZnGeAs2", "space_group": "P-4m2", "property": "plasma frequency and Fermi velocity", "method": {"name": "r²SCAN", "program": "The DFT code and BoltzTraP2 26.3.1", "known_error": "In our tests on 28 metals, its plasma frequencies missed the measured ones by 13% in the median and were mostly too high, most of all in the magnets Fe and FeSn, at 1.7 and 2.6 times the measured."}, "notes": ["BoltzTraP2 interpolated the bands from 531 irreducible k-points. The sums over the Fermi surface are at 300 K, without spin–orbit coupling. The plasma frequency is Drude's, unscreened. All electrons are taken to have one mean free path λ, which isn't calculated. Correlations that make electrons heavier are left out."], "caution": "Some of these results are doubtful; see the notes after them.", "structure": {"cell": {"a": 3.98, "c": 5.685}, "sites": [["Zn", "1a", 0, 0, 0], ["Ge", "1c", 0.5, 0.5, 0.5], ["As", "2g", 0, 0.5, 0.2435]], "relaxed_in": "r²SCAN", "starting_structure": "a calculated one from the Materials Project"}, "values": {"plasma_frequency_eV": 0.61, "rms_fermi_velocity_1e5_m_per_s": 3.63, "resistivity_times_mean_free_path_1e-16_ohm_m2": 535, "lowest_plasma_frequency_eV": 0.57, "highest_plasma_frequency_eV": 0.63, "resistivity_times_mean_free_path_along_best_axis_1e-16_ohm_m2": 529, "resistivity_times_mean_free_path_along_worst_axis_1e-16_ohm_m2": 538}, "ground_state": {"method": "r²SCAN", "program": "dft", "energy_above_hull_meV_per_atom": 27, "magnetic_order": "none"}, "notes_on_the_results": {"notes": ["The plasma frequency is 0.63 eV in the ab plane and 0.57 along c, with a root mean square of 0.61.", "The resistivity times λ is 538 × 10⁻¹⁶ Ω m² in the ab plane and 529 along c, with a harmonic mean of 535.", "In this method it has few carriers, whose number rests on a slight overlap of the bands, so these figures are only rough.", "The remaining notes are on the crystal's structure and ground state.", "The crystal lies 27 meV per atom above another structure of this formula, a measured one (COD 2310650) in space group I-42d.", "The ground state's bands, in r²SCAN, touch or overlap only slightly, and that functional can close a real gap."]}, "run_times": {"this_property": ["r²SCAN single point with band energies, 5 runs (4 atoms, 490 k-points): from 15 s (bands at 220 k-points) to 20 s (bands at 531 k-points) on 4 vCPUs (AMD EPYC), summing to 89 s.", "BoltzTraP2, band interpolation and Boltzmann transport, 3 runs (4 atoms, 4 bands): from 4 s (220 irreducible k-points) to 5 s (531 irreducible k-points) on 4 vCPUs (Intel Xeon), summing to 14 s.", "Together these used 6.9 vCPU-minutes."]}}